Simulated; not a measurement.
{"formula": "Y3RuB7", "space_group": "Cmcm", "property": "Bader charges", "method": {"name": "r²SCAN, with Bader's analysis of the density", "program": "our DFT code", "known_error": "In our tests on over 100 crystals, our DFT code's and VASP's mean charges of an element differed by 0.01 e in the median, and by about 0.3 e at most, in perchlorates, where our DFT code's match a calculation with all the electrons."}, "notes": ["Sites are numbered by element in the order of the structure's list, and are given only where an element's atoms differ by 0.05 e or more.", "A Bader charge is not an oxidation state: in a salt it's usually smaller, and in an alloy it also counts how the atoms share the space.", "Our own script averages the atoms' charges, and gives any maximum of the density on a bond between two like atoms of a non-metal or metalloid to those atoms.", "Electrons between the atoms, as in an electride, count as an atom's unless the density has a maximum there."], "structure": {"cell": {"a": 3.517, "b": 15.734, "c": 9.334}, "sites": [["Y", "4c", 0, 0.2442, 0.25], ["Y", "8f", 0, 0.1056, 0.5602], ["Ru", "4c", 0, 0.0542, 0.25], ["B", "4c", 0, 0.4578, 0.25], ["B", "8f", 0, 0.2726, 0.5353], ["B", "8f", 0, 0.3689, 0.6514], ["B", "8f", 0, 0.479, 0.5972]], "relaxed_in": "r²SCAN", "starting_structure": "a calculated one from the Alexandria database"}, "values": {"mean_charges_e": {"Y": 1.66, "Ru": -0.01, "B": -0.71}, "charges_of_unlike_sites_e": {"B1": -0.95, "B2": -0.93, "B3": -0.53, "B4": -0.55}, "mean_basin_volumes_Å3": {"Y": 13.7, "Ru": 14.4, "B": 10.5}}, "ground_state": {"method": "r²SCAN", "program": "our DFT code", "energy_above_hull_meV_per_atom": 0, "magnetic_order": "none"}, "run_times": {"this_property": ["Our DFT code, r²SCAN single point with Bader charges (22 atoms, 432 k-points): 23 s on 16 vCPUs (AMD EPYC)."]}}